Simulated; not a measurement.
{"formula": "CuBi2", "space_group": "C2/m", "property": "relaxed structure and formation energy", "method": {"name": "r²SCAN+rVV10", "program": "dft"}, "notes": ["A learned potential took the relaxation's first steps, and DFT finished it. No distortion of lower symmetry was looked for, except any that an order of spins or orbitals brings, so the crystal may be unstable against one.", "The values with spin–orbit coupling rest on a further run, with no atom moved. All the others leave it out. In our tests on four compounds of Pb, formation energies lay 0.12 eV per atom below measured enthalpies on average without the coupling, and 0.03 below with it.", "The hull is built from a list of measured and predicted phases of these elements, in the same method. Most of those were relaxed by a learned potential and then loosely by DFT, which in a few left the potential's cell as it was.", "In our tests the cohesive energies of 22 transition metals missed by 0.4 eV per atom on average, and a compound carries its elements' errors in proportion.", "Without spin–orbit coupling, which lowers free atoms of Tl, Pb, Bi and Po, the cohesive energy is too high.", "The states at the Fermi level are averaged over about 0.1 eV.", "A label such as Bi1 counts that element's sites, in the structure's order.", "The formation energy is relative to fcc Cu and rhombohedral Bi.", "Our list of phases has no other structure of this formula, so none was compared."], "structure": {"cell": {"a": 12.967, "b": 4.108, "c": 5.659, "beta": 101.25}, "sites": [["Cu", "4i", 0.2271, 0, 0.3606], ["Bi", "4i", 0.1628, 0, 0.8274], ["Bi", "4i", 0.4237, 0, 0.695]], "relaxed_in": "r²SCAN+rVV10", "before_relaxation": {"source": "a calculated one from the Alexandria database", "space_group": "C2/m", "cell": {"a": 13.196, "b": 4.144, "c": 5.681, "beta": 100.42}, "sites": [["Cu", "4i", 0.2285, 0, 0.3603], ["Bi", "4i", 0.1594, 0, 0.8316], ["Bi", "4i", 0.4242, 0, 0.6979]]}}, "values": {"formation_energy_eV_per_atom": 0.137, "energy_above_hull_meV_per_atom": 137, "cohesive_energy_eV_per_atom": 2.94, "band_gap_eV": 0.0, "states_at_fermi_level_per_eV_per_atom": 0.39, "unenhanced_sommerfeld_coefficient_mJ_per_K2_per_mol_of_atoms": 0.93, "density_g_per_cm3": 10.82, "volume_Å3_per_atom": 24.64, "magnetic_order": "none", "formation_energy_with_spin_orbit_eV_per_atom": 0.16, "band_gap_with_spin_orbit_eV": 0.0, "states_at_fermi_level_with_spin_orbit_per_eV_per_atom": 0.35, "dimensions_of_bonding": 3, "is_polar": false, "nearest_neighbours_Å": {"Cu–Cu": 2.59, "Cu–Bi": 2.81}, "neighbours": {"Cu": "2 Cu at 2.59 Å and 7 Bi at 2.81 to 2.97 Å", "Bi1": "4 Cu (2 at 2.83, 1 at 2.92 and 1 at 2.97 Å) and 2 Bi at 3.38 Å", "Bi2": "3 Cu (2 at 2.81 and 1 at 2.86 Å) and 1 Bi at 3.24 Å"}, "lowest_mixture_of_other_formulas": [{"formula": "Bi", "share_of_atoms": 0.667}, {"formula": "Cu", "share_of_atoms": 0.333}], "energy_above_that_mixture_meV_per_atom": 137}, "notes_on_the_results": {"notes": ["No lower state came from starting with parallel spins."], "on_the_method": {"known_error": "On compounds with a large volume per atom in our tests, it missed measured formation enthalpies by 0.06 eV per atom and volumes by 1.7% on average. Its competing phases and elements may have used any of our builds. Put on one zero, their energies agreed within 0.13 meV per atom in nine of ten, but about one magnetic run in fifty ended in another state."}}, "run_times": {"relaxation_and_ground_state": ["The learned potential PET-MAD, first guess at the structure, which DFT may not use (6 atoms): 10 s on 4 vCPUs (AMD EPYC).", "r²SCAN+rVV10 single point, 2 runs (6 atoms): 7 s (240 k-points, light settings) and 9 s (72 k-points, spin-polarised) on 4 vCPUs (AMD EPYC).", "r²SCAN+rVV10 single point, 3 runs (6 atoms): from 6 s (240 k-points, spin-polarised, light settings) to 9 s (588 k-points) on 16 vCPUs (AMD EPYC), summing to 22 s.", "r²SCAN+rVV10 relaxation, 2 runs (6 atoms): 14 s (270 k-points, 7 steps) and 14 s (588 k-points, 5 steps) on 16 vCPUs (AMD EPYC).", "r²SCAN+rVV10 single point with band energies (6 atoms, 360 k-points, bands at 404 k-points): 10 s on 16 vCPUs (AMD EPYC).", "r²SCAN+rVV10 single point with density of states (6 atoms, 135 k-points, 1,080-point k-mesh for the density of states): 10 s on 16 vCPUs (AMD EPYC).", "r²SCAN+rVV10+SOC single point with density of states (6 atoms, 135 k-points, 1,080-point k-mesh for the density of states): 25 s on 16 vCPUs (AMD EPYC).", "Together these used 27 vCPU-minutes."]}}